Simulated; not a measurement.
{"property": "adsorption energy", "adsorbate": "SiBr4", "adsorbate_name": "silicon tetrabromide", "adsorbate_formula": "Br4Si", "surface": "bare TiN(100)", "series": ["Adsorption of the compounds SiX4 on bare TiN(100), changing the ligands", "Adsorption of the compounds MBr4 on bare TiN(100), changing the central atom M", "Adsorption of SiBr4 on the metals, nitrides and oxides that meet in selective deposition, changing the surface"], "definition": "The energy of the slab with one adsorbate, less those of the relaxed clean slab and the free adsorbate, so that a negative one means binding. It has no zero-point, thermal or spin–orbit term.", "method": "Plane-wave PAW DFT, with a dipole correction and Gaussian smearing of 0.2 eV, extrapolated to none. r²SCAN+rVV10 relaxed the slabs at a cutoff of 570 eV with a shifted 2×2 mesh, and their energies are single points with a Γ-centred 3×3 mesh. rev-vdW-DF2 and vdW-DF2 each relaxed the lowest structure and its references again, with no search of its own (so a looser form may be lower in it) and with the slab scaled to its own lattice, at 510 eV (570 for vdW-DF2). The free adsorbate is in a box, at Γ with 0.01 eV of smearing. The DFT code's cutoffs are the middle of a smooth edge, and its single points have its search for lower electronic states. The slab's runs have no spin.", "slab": "The slab was cut from the bulk crystal, with 4 atomic layers. The lowest 2 are held at the bulk's places. Its cell has 52 Ti and 52 N, and one adsorbate on one side, which is 0.86 per nm².", "search": "The learned potential PET-MAD with D3 and another learned potential proposed poses from 208 starts and 48 further moves. DFT took a few steps in 10 trials, and went on to relax 3. The search was for the whole molecule, and didn't look for its reactions, whose products may lie much lower. Starts were put in contact, so a barrier may lie between the gas and a structure here.", "known_errors": "Against 5 measured energies of small molecules on RuO₂, IrO₂ and TiN, r²SCAN+rVV10 failed our check. It missed them by 0.47 eV on average (41% of their mean), mostly binding too strongly. The other methods' errors in the energies were 31% in rev-vdW-DF2, 17% in vdW-DF2 and 36% in RPBE. None of those adsorbates had Br or Si. Against the RPA on its own structures, on Cu, Ru, Mo and TiN, r²SCAN+rVV10 bound molecules more strongly by 0.42 eV on average (44%, in 38 cases), and atoms and radicals by 0.45 eV (12%, in 17). rev-vdW-DF2 did so by 21% and 13%. In 70 random cases, two searches that were at least as thorough as this one differed by over 0.05 eV in five (by up to 1.2 eV, or about 50%), and in a sixth only one of them found a minimum with the molecule whole. So a lower structure is missed in a few per cent or more. In 25 cases, 1.3 to 2 times the area moved the energy by 0.02 eV on average (1%), and 0.19 at most. On ten metallic faces two more held layers moved CO's and O's energies by 0.06 eV on average (2%), and by 0.13 at most. ", "doubts": ["Some of these results are doubtful; see the notes after them."], "adsorption_energy_eV": {"r²SCAN+rVV10": -2.69, "rev-vdW-DF2": -2.47, "vdW-DF2": null}, "why_null": {"vdW-DF2": "It didn't keep this form in that functional. It is split into Si (bonded to the surface's N) and 4 × Br (bonded to the surface's Ti). Within the adsorbate 4 Br–Si bonds opened."}, "agreement": "The 2 functionals agree on the sign. They span 0.22 eV, or 8% of r²SCAN+rVV10's value.", "lower_product_from_another_start": {"about": "So in r²SCAN+rVV10 the whole adsorbate is at best metastable. The barrier to this wasn't calculated and may be high, and other products may lie lower.", "binding": "It is split into Br3Si (bonded to the surface's Ti) and Br (bonded to the surface's Ti). Within the adsorbate 1 Br–Si bond opened.", "energy_from_the_same_zero_eV": {"r²SCAN+rVV10": -3.15, "rev-vdW-DF2": -2.78, "vdW-DF2": -2.88}}, "in_r²SCAN+rVV10": {"geometry": {"about": "A bond here is a distance within 0.4 Å of the sum of two covalent radii, or 0.3 Å with H.", "binding": "4 of its Br are each bonded to 1 Ti of the surface; its Si is bonded to 1 N of the surface.", "bonds_to_the_surface": {"adsorbate Br (which had bonds to 1 Si) to surface Ti (which had 5 N among its neighbours)": {"ang": [2.6, 2.6, 2.6, 2.6], "bond_index_ICOBI": [0.47, 0.47, 0.47, 0.47]}, "adsorbate Si (which had bonds to 4 Br) to surface N (which had bonds to 5 Ti)": {"ang": [1.88], "bond_index_ICOBI": [0.79]}}, "height_of_its_lowest_Si_over_the_outermost_N_and_Ti_ang": 2.36, "its_most_changed_bonds_free_and_adsorbed_ang": {"Br–Si": [[2.194, 2.67], [2.194, 2.669], [2.194, 2.669], [2.194, 2.668]]}, "largest_move_in_the_slab_but_for_H_ang": {"N": 0.41}, "shortest_distance_to_its_periodic_images_ang": 5.66}, "parts_of_the_energy_eV": {"straining_the_slab": 1.47, "straining_the_adsorbate": 5.29, "between_its_periodic_images_without_the_slab": -0.01, "joining_the_two_in_those_shapes": -9.44}, "rVV10's_term_within_the_whole_eV": -0.75, "bader_charges_e": {"net_on_the_adsorbate's_atoms": -0.98, "at_its_closest_bonds_before_and_after": {"adsorbate Br (which had bonds to 1 Si)": [-0.68, -0.6], "surface Ti (which had 5 N among its neighbours)": [1.84, 1.87], "adsorbate Si (which had bonds to 4 Br)": [2.72, 1.4], "surface N (which had bonds to 5 Ti)": [-1.78, -2.03]}}, "dipole_of_the_free_adsorbate_debye": 0.01, "work_function_clean_and_covered_eV": [2.78, 4.66], "d_band_centre_of_the_clean_site_from_the_fermi_level_eV": {"Ti": 0.83}, "vibrations": {"about": "Harmonic and unscaled. The slab is fixed but for atoms bonded to the adsorbate (unless 6.5 or more times as heavy as their partner), so some modes are partly the slab's. The zero-point change is with all of it fixed. The adsorbed list has only modes with over 12% of their kinetic energy on the adsorbate, so it may lack the Br–Ti and Si–N stretching against the surface, in which mostly the slab's lighter atom moves. Modes against the surface are rough, and those under 100 cm⁻¹ aren't listed.", "free_per_cm": [489, 486, 486, 244, 134, 134, 134], "adsorbed_per_cm": [449, 314, 305, 305, 190, 184, 182, 182, 133, 133, 132, 127, 108], "change_of_zero_point_energy_on_adsorption_eV": -0.02}, "other_relaxed_structures": [{"binding": "3 of its Br are each bonded to 1 Ti of the surface; its Si is bonded to 1 Ti of the surface.", "closest_bonds": ["adsorbate Br (which had bonds to 1 Si) to surface Ti (which had 5 N among its neighbours), 2.68 Å", "adsorbate Br (which had bonds to 1 Si) to surface Ti (which had 5 N among its neighbours), 2.69 Å"], "energy_from_the_same_zero_eV": -2.42}], "structure": {"about": "In Å, from the slab's nearest atom, with z along the outward normal.", "cell_ang": [[10.77, 0.0, 0.0], [0.0, 10.77, 0.0], [0.0, 0.0, 27.0]], "adsorbate": ["Si 0.00 0.00 1.88", "Br 2.60 0.52 2.14", "Br 0.52 -2.60 2.14", "Br -2.60 -0.52 2.14", "Br -0.52 2.60 2.14"], "nearest_atoms_of_the_slab": ["N 0.00 0.00 0.00", "Ti 0.42 -2.16 -0.42", "Ti 2.16 0.42 -0.42", "Ti -0.42 2.16 -0.42", "Ti -2.16 -0.42 -0.42", "N -4.18 -0.84 -0.51", "N -0.84 4.18 -0.51", "N 0.84 -4.18 -0.51", "N 4.18 0.84 -0.51", "N 2.51 -1.67 -0.48", "N -1.67 -2.51 -0.48", "N -2.51 1.67 -0.48", "N 1.67 2.50 -0.48", "Ti -3.73 -2.91 -0.57", "Ti 2.91 -3.73 -0.57", "Ti -2.91 3.73 -0.57", "Ti 3.73 2.91 -0.57", "Ti 1.25 4.57 -0.57", "Ti -4.57 1.25 -0.57", "Ti 4.57 -1.25 -0.57", "Ti -1.25 -4.57 -0.57"]}}, "as_the_other_functionals_relaxed_it": {"rev-vdW-DF2": {"lattice_longer_by_percent": 0.1, "bond_from_its_Br_to_Ti_ang": 2.62}}, "orbital_levels_from_the_vacuum_eV": {"about": "An empty level within 1.2 eV of the vacuum is left out.", "r²SCAN+rVV10": {"free_adsorbate": {"highest_filled": -7.7, "lowest_empty": -2.33}}}, "notes_on_the_results": {"doubts": ["It counts as whole, but has 4 Br–Si bonds stretched by over 18%, and so has gone part of the way to a reaction."]}, "runs_below": "They are those on the slab with its adsorbate, and any that ran out of memory. The references' had like inputs, and are left out with their warnings. The first steps were stopped after six on purpose, which the DFT code can call a failure.", "run_times": ["relaxations with a learned potential, and not DFT (109 atoms): 21 s on one shared H100.", "search for poses with the learned potential PET-MAD-S 1.6.0 and D3 (109 atoms): 576 s on 16 vCPUs (AMD EPYC).", "r²SCAN+rVV10 first steps from several poses in the DFT code, 3 runs (109 atoms): 300 to 1,480 s each on 8 vCPUs (AMD EPYC).", "r²SCAN+rVV10 relaxation, 2 runs (109 atoms): 141 to 296 s each on 8 vCPUs (AMD EPYC).", "r²SCAN+rVV10 forces at displaced structures, for vibrations, in the DFT code (109 atoms): 4,020 s on 8 vCPUs (AMD EPYC).", "r²SCAN+rVV10 single point, 3 runs (109 atoms): 277 to 503 s each on 16 vCPUs (AMD EPYC).", "run in the DFT code that needed more memory: 362 s on 8 vCPUs (AMD EPYC).", "rev-vdW-DF2 relaxation, 2 runs (109 atoms): 266 to 283 s each on 8 vCPUs (Intel Xeon).", "rev-vdW-DF2 single point, 2 runs (109 atoms): 54 to 182 s each on 16 vCPUs (AMD EPYC, Intel Xeon).", "vdW-DF2 relaxation, 2 runs (109 atoms): 191 to 414 s each on 8 vCPUs (Intel Xeon).", "vdW-DF2 single point, 2 runs (109 atoms): 64 to 251 s each on 16 vCPUs (AMD EPYC, Intel Xeon)."]}